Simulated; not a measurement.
{"formula": "Zn4SeS3", "space_group": "P-43m", "property": "a dopant's or impurity's charge states, levels and formation energy", "of": {"defect": "interstitial Ta"}, "series": ["Guests between the atoms in Zn4SeS3 (P-43m)", "Ta between the atoms in different crystals"], "results": {"r²SCAN": {"method": {"name": "r²SCAN supercell at one k-point, searched from several starting structures in PBEsol, with more supplied afterwards, corrected for its size, and set against HSE06's band edges, with the energies of the states that are stable or nearly so from a larger supercell of 96 atoms", "program": "VASP 6.6.1 for the supercells and the alignment of the band edges, and our DFT code for the host's permittivities, gap in HSE06 and competing phases, with our own scripts for the search, the relaxations and the size correction", "known_error": "As it's run here, against 10 measured levels of interstitials (all in Si or Ge), this method was 0.08 eV off on average, or 7% of the gap (18% at worst), where guessing mid-gap is 27% off. Any that it didn't find in the gap (2) count as at its edge. That passed our mark. As it's run here, against 33 measured levels of 4d and 5d metals on a site (21 in Si or Ge), this method was 0.18 eV off on average, or 14% of the gap (35% at worst), and mostly too high, where guessing mid-gap is 26% off. Any that it didn't find in the gap (5) count as at its edge. That passed our mark. The tests of the method as it's run here weren't blind: the calculation, and our rules for which values count, were refined after results on those cases had been seen, though nothing was fitted to them. Formation energies were checked only for 8 interstitial 3d metals in Si, and were 0.43 eV (16%) from measured ones on average, and mostly too low.", "formation_energies": "They are VASP's, all lowered by 0.07 eV, which is our DFT code's difference from it on single points at a charge of +2, each with its own elements. That is because VASP's PAW files here are lighter."}, "values": {"host_band_gap_in_HSE06_eV": 3.03, "stable_charges": [5, 4, 3, 2, 1, -1], "further_charges_may_be_stable": true, "transition_levels": [{"charges": "+5/+4", "above_valence_band_eV": 0.07, "below_conduction_band_eV": 2.96}, {"charges": "+4/+3", "above_valence_band_eV": 0.6, "below_conduction_band_eV": 2.43}, {"charges": "+3/+2", "above_valence_band_eV": 0.64, "below_conduction_band_eV": 2.39}, {"charges": "+2/+1", "above_valence_band_eV": 2.06, "below_conduction_band_eV": 0.97}, {"charges": "+1/-1", "above_valence_band_eV": 2.48, "below_conduction_band_eV": 0.56}], "formation_energy_with_fermi_level_at_valence_band_top_eV": {"+5": -0.27, "+4": -0.2, "+3": 0.4, "+2": 1.04, "+1": 3.11, "0": 5.62, "-1": 8.06}, "formation_energy_with_fermi_level_in_mid_gap_eV": 4.08, "growth_for_these_energies": {"favours_the_defect": "most", "chemical_potentials_from_elements_at_0_K_eV": {"Ta": -0.25}, "in_equilibrium_with": ["the phases into which the crystal would decompose, in its place", "solid TaZn₂ from the Materials Project", "solid ZnS from the Materials Project", "solid Ta₅S₈ (structure by analogy)"]}, "unpaired_electrons": {"+5": 0, "+4": 1, "+3": 2, "+2": 3, "+1": 2, "-1": 0}, "capture_of_a_carrier": {"charge_before": 1, "captures": "hole", "zero_phonon_line_eV": 2.06, "relaxation_energy_eV": 0.83, "mean_phonon_energy_meV": 20, "huang_rhys_factor": 40.8, "classical_barrier_to_nonradiative_capture_eV": 0.46, "emission_peak_if_radiative_eV": 1.24, "emission_width_at_300_K_eV": 0.5}}, "bader_charges": {"method": "Bader's partition of r²SCAN's density in our DFT code, on VASP's structures and spins, in units of e. They are usually much smaller than formal charges.", "by_the_cell's_charge": {"+5": {"guest": 2.12, "nearest_neighbours": [{"element": "Se", "count": 1, "mean_charge": -0.74, "in_the_perfect_crystal": -0.84}, {"element": "S", "count": 3, "mean_charge": -0.89, "in_the_perfect_crystal": -0.97}]}, "+4": {"guest": 1.91, "nearest_neighbours": [{"element": "Zn", "count": 1, "mean_charge": 0.88, "in_the_perfect_crystal": 0.94}, {"element": "Se", "count": 1, "mean_charge": -0.79, "in_the_perfect_crystal": -0.84}, {"element": "S", "count": 3, "mean_charge": -0.96, "in_the_perfect_crystal": -0.97}]}, "+3": {"guest": 1.6, "nearest_neighbours": [{"element": "Zn", "count": 4, "mean_charge": 0.91, "in_the_perfect_crystal": 0.93}, {"element": "Se", "count": 2, "mean_charge": -0.83, "in_the_perfect_crystal": -0.84}, {"element": "S", "count": 4, "mean_charge": -0.98, "in_the_perfect_crystal": -0.97}]}, "+2": {"guest": 1.31, "nearest_neighbours": [{"element": "Zn", "count": 4, "mean_charge": 0.89, "in_the_perfect_crystal": 0.93}, {"element": "Se", "count": 2, "mean_charge": -0.85, "in_the_perfect_crystal": -0.84}, {"element": "S", "count": 4, "mean_charge": -1.0, "in_the_perfect_crystal": -0.97}]}, "+1": {"guest": 1.25, "nearest_neighbours": [{"element": "Zn", "count": 4, "mean_charge": 0.8, "in_the_perfect_crystal": 0.93}, {"element": "Se", "count": 2, "mean_charge": -0.88, "in_the_perfect_crystal": -0.84}, {"element": "S", "count": 4, "mean_charge": -1.01, "in_the_perfect_crystal": -0.97}]}, "−1": {"guest": 1.28, "nearest_neighbours": [{"element": "Zn", "count": 4, "mean_charge": 0.55, "in_the_perfect_crystal": 0.93}, {"element": "Se", "count": 1, "mean_charge": -0.92, "in_the_perfect_crystal": -0.84}, {"element": "S", "count": 3, "mean_charge": -1.04, "in_the_perfect_crystal": -0.97}]}}}, "second_code": {"method": "Our DFT code repeated the stable states in r²SCAN as single points on VASP's structures and spins, with its own PAW files and its own energies of the elements. It then searched each for a lower electronic state, with the spin free and the atoms held. The structures, the band edges, any change in a larger supercell and any hydrogen-like estimate are taken from the first calculation, so those aren't checked.", "levels_above_valence_band": {"(+5/+4)": {"VASP_eV": 0.07, "dft_eV": 0.08, "difference_as_percent_of_the_gap": 0.3}, "(+4/+3)": {"VASP_eV": 0.6, "dft_eV": 0.59, "difference_as_percent_of_the_gap": -0.6}, "(+3/+2)": {"VASP_eV": 0.64, "dft_eV": 0.65, "difference_as_percent_of_the_gap": 0.4}, "(+2/+1)": {"VASP_eV": 2.06, "dft_eV": 2.09, "difference_as_percent_of_the_gap": 0.8}, "(+1/−1)": {"VASP_eV": 2.48, "dft_eV": 2.49, "difference_as_percent_of_the_gap": 0.5}}, "formation_energy_from_the_elements_in_mid_gap": {"VASP_eV": 3.9, "dft_eV": 3.83, "difference_as_percent": -1.9}, "search_by_charge": {"+5": "It found no state more than 0.05 eV lower.", "+4": "It found no state more than 0.05 eV lower.", "+3": "It found no state more than 0.05 eV lower.", "+2": "It found no state more than 0.05 eV lower.", "+1": "It found no state more than 0.05 eV lower.", "−1": "It found no state more than 0.05 eV lower."}}, "g0w0": {"method": "Our DFT code ran G₀W₀ from r²SCAN, without spin–orbit coupling, on the host's own cell, with a k-mesh of 3×3×3, and on the defect's closed shells, with the supercell's 48 sites and one k-point. A closed shell's quasiparticle gives the level with the atoms held, and our own code corrects that for the cell's size, taking its charge as a point. VASP's energy of the relaxation that follows is added where an electron leaves, and subtracted where one arrives. A level that takes several electrons at once is the mean of its steps. These levels weren't converged in the cell's size or checked against measurements, and a d or f level can depend strongly on the functional from which G₀W₀ starts.", "host's_gap_eV": 3.4, "levels": {"(+5/+4)": {"r²SCAN's_level_as_percent_of_HSE06's_gap": 2, "G₀W₀'s_level_above_its_valence_band_eV": 0.33, "as_percent_of_its_gap": 10, "steps": [{"from_charge": 5, "to_charge": 4, "G₀W₀'s_level_with_the_atoms_held_eV": 0.47, "r²SCAN's_relaxation_energy_eV": 0.24, "change_in_a_larger_supercell_eV": 0.1}]}}}}, "HSE06": {"method": {"name": "HSE06 supercell at one k-point, with the atoms relaxed from where r²SCAN left them after a search in PBEsol, and from the structures that were supplied afterwards, and corrected for its size, with r²SCAN's changes of energy in a larger supercell of 96 atoms", "program": "Our DFT code, after the semilocal runs in VASP 6.6.1, with our own scripts for the search, the relaxations and the size correction", "known_error": "As it's run here, against 9 measured levels of interstitials (all in Si or Ge), this method was 0.13 eV off on average, or 12% of the gap (28% at worst), where guessing mid-gap is 26% off. Any that it didn't find in the gap (2) count as at its edge. That missed our pass mark, since it lacked over a fifth of the levels. It gave no value for 1 more. As it's run here, against 33 measured levels of 4d and 5d metals on a site (21 in Si or Ge), this method was 0.12 eV off on average, or 10% of the gap (32% at worst), and mostly too high, where guessing mid-gap is 26% off. Any that it didn't find in the gap (6) count as at its edge. That passed our mark. The tests of the method as it's run here weren't blind: the calculation, and our rules for which values count, were refined after results on those cases had been seen, though nothing was fitted to them."}, "values": {"host_band_gap_eV": 3.03, "stable_charges": [4, 3, 2, 1, -1], "transition_levels": [{"charges": "+4/+3", "above_valence_band_eV": 0.36, "below_conduction_band_eV": 2.67}, {"charges": "+3/+2", "above_valence_band_eV": 0.64, "below_conduction_band_eV": 2.39}, {"charges": "+2/+1", "above_valence_band_eV": 2.2, "below_conduction_band_eV": 0.84}, {"charges": "+1/-1", "above_valence_band_eV": 2.63, "below_conduction_band_eV": 0.4}], "capture_of_a_carrier": {"charge_before": 1, "captures": "hole", "zero_phonon_line_eV": 2.2, "relaxation_energy_eV": 0.85, "mean_phonon_energy_meV": 19, "huang_rhys_factor": 43.7, "classical_barrier_to_nonradiative_capture_eV": 0.54, "emission_peak_if_radiative_eV": 1.35, "emission_width_at_300_K_eV": 0.5}}}, "DD-RSH-CAM": {"method": {"name": "DD-RSH-CAM supercell at one k-point, with the atoms relaxed from where r²SCAN left them after a search in PBEsol, and from the structures that were supplied afterwards, and corrected for its size, with r²SCAN's changes of energy in a larger supercell of 96 atoms", "program": "Our DFT code, after the semilocal runs in VASP 6.6.1, with our own scripts for the search, the relaxations and the size correction", "known_error": "As it's run here, against 9 measured levels of interstitials (all in Si or Ge), this method was 0.23 eV off on average, or 20% of the gap (54% at worst), and mostly too high, where guessing mid-gap is 26% off. Any that it didn't find in the gap (2) count as at its edge. That missed our pass mark, since it lacked over a fifth of the levels. It gave no value for 1 more. As it's run here, against 31 measured levels of 4d and 5d metals on a site (21 in Si or Ge), this method was 0.17 eV off on average, or 13% of the gap (32% at worst), and mostly too high, where guessing mid-gap is 25% off. Any that it didn't find in the gap (6) count as at its edge. That passed our mark. It gave no value for 2 more. The tests of the method as it's run here weren't blind: the calculation, and our rules for which values count, were refined after results on those cases had been seen, though nothing was fitted to them."}, "values": {"host_band_gap_eV": 3.71, "stable_charges": [5, 4, 3, 2, 1, -1], "transition_levels": [{"charges": "+5/+4", "above_valence_band_eV": 0.16, "below_conduction_band_eV": 3.54}, {"charges": "+4/+3", "above_valence_band_eV": 0.56, "below_conduction_band_eV": 3.15}, {"charges": "+3/+2", "above_valence_band_eV": 0.95, "below_conduction_band_eV": 2.76}, {"charges": "+2/+1", "above_valence_band_eV": 2.78, "below_conduction_band_eV": 0.93}, {"charges": "+1/-1", "above_valence_band_eV": 3.22, "below_conduction_band_eV": 0.49}]}}}, "formation_energy_from_the_elements_in_mid_gap": {"about": "The guest comes from its element at 0 K, and any atom that it replaces returns to its own, so no compound limits their chemical potentials. The Fermi level is in the middle of HSE06's gap, and each method has its own lowest charge there. The elements have r²SCAN's structures and magnetic orders in each method, but for weak moments and moves worth under 0.05 eV, and any change that r²SCAN found in a larger supercell is added in each. Unless it's noted otherwise, the r²SCAN and rev-vdW-DF2 values are VASP's, shifted by our DFT code's difference from it on single points in r²SCAN. The HSE06 value comes from the same code and supercells as its levels, with no dispersion forces. The rev-vdW-DF2 value comes from single points in VASP on r²SCAN's structures and spins, at each charge within 0.5 eV of the lowest in r²SCAN. HSE06's and rev-vdW-DF2's formation energies haven't been checked against measurements. HSE06's value rests on elemental Ta, and a hybrid is poorly suited to a metal with partly filled d bands.", "r²SCAN": {"program": "VASP, shifted towards our DFT code", "charge": 2, "energy_eV": 3.83}, "HSE06": {"program": "our DFT code", "charge": 2, "energy_eV": 3.73, "by_charge_with_fermi_level_at_valence_band_top_eV": {"+4": -0.31, "+3": 0.05, "+2": 0.69, "+1": 2.89, "−1": 8.15}}, "rev-vdW-DF2": {"program": "VASP, shifted towards our DFT code", "charge": 2, "energy_eV": 4.1}, "agreement": {"on_the_sign": "they agree", "spread_eV": 0.37, "spread_as_percent_of_the_mean_size": 10}}, "explaining_quantities": {"about": "These are for the first supercell, and the charges that came out stable, except those whose energy is only an estimate. Each functional relaxes from the last one's structure, and stops once it's predicted to gain under 8 meV more (16 in r²SCAN, after its first step), so distances may be a few hundredths of an Å off its own minimum, or still the last one's. One k-point can split bonds that should be equal, by as much as 6% for a soft centre in a narrow gap, and so a splitting of that size doesn't show a real distortion. A guest's move off its site may be false too. Orbitals are Kohn–Sham ones at the supercell's one k-point, which misses the band edges, and count from that functional's own valence-band top with no correction for the cell's charge, so they aren't transition levels. The nearest atoms needn't all be bonded.", "host_band_edges_on_r²SCAN's_structure_with_the_mean_potentials_aligned": {"r²SCAN": {"valence_band_top_eV": 0.0, "conduction_band_bottom_eV": 2.4}, "HSE06": {"valence_band_top_eV": -0.42, "conduction_band_bottom_eV": 2.62}}, "host_static_permittivity_in_r²SCAN_principal_values": [8.8, 8.8, 8.8], "r²SCAN": {"moments_and_shares": "within VASP's atomic spheres", "by_charge": {"+5": {"nearest_atoms_Å": {"S": [2.3, 2.3, 2.32], "Se": [2.41]}, "largest_move_of_a_host_atom_Å": 2.81, "the_cell's_moment_μB": 0, "highest_filled_orbital": {"eV": -0.64, "percent_on_the_guest": 0}, "lowest_empty_orbital": {"eV": 1.14, "percent_on_the_guest": 69}}, "+4": {"nearest_atoms_Å": {"S": [2.34, 2.38, 2.38], "Se": [2.43], "Zn": [2.82]}, "largest_move_of_a_host_atom_Å": 2.73, "the_cell's_moment_μB": 1, "moment_on_the_guest_μB": 0.56, "highest_filled_orbital": {"eV": 0.59, "percent_on_the_guest": 60}, "lowest_empty_orbital": {"eV": 1.31, "percent_on_the_guest": 73}}, "+3": {"nearest_atoms_Å": {"S": [2.59, 2.61, 2.68, 2.69], "Se": [2.69, 2.7], "Zn": [2.73, 2.73, 2.74, 2.74]}, "largest_move_of_a_host_atom_Å": 0.37, "the_cell's_moment_μB": 2, "moment_on_the_guest_μB": 1.21, "highest_filled_orbital": {"eV": 0.6, "percent_on_the_guest": 63}, "lowest_empty_orbital": {"eV": 1.2, "percent_on_the_guest": 68}}, "+2": {"nearest_atoms_Å": {"S": [2.67, 2.67, 2.68, 2.68], "Zn": [2.69, 2.69, 2.7, 2.71], "Se": [2.76, 2.76]}, "largest_move_of_a_host_atom_Å": 0.33, "the_cell's_moment_μB": 3, "moment_on_the_guest_μB": 1.68, "highest_filled_orbital": {"eV": 1.11, "percent_on_the_guest": 64}, "lowest_empty_orbital": {"eV": 2.59, "percent_on_the_guest": 60}}, "+1": {"nearest_atoms_Å": {"Zn": [2.47, 2.85, 2.86, 2.88], "S": [2.58, 2.59, 2.9, 2.91], "Se": [2.68, 2.9]}, "largest_move_of_a_host_atom_Å": 0.48, "the_cell's_moment_μB": 2, "moment_on_the_guest_μB": 1.21, "highest_filled_orbital": {"eV": 1.64, "percent_on_the_guest": 70}, "lowest_empty_orbital": {"eV": 3.06, "percent_on_the_guest": 59}}, "-1": {"nearest_atoms_Å": {"S": [2.47, 2.48, 2.49], "Zn": [2.58, 2.59, 2.59, 2.69], "Se": [2.8]}, "largest_move_of_a_host_atom_Å": 1.39, "the_cell's_moment_μB": 0, "highest_filled_orbital": {"eV": 1.7, "percent_on_the_guest": 42}, "lowest_empty_orbital": {"eV": 3.27, "percent_on_the_guest": 68}}}}, "HSE06": {"moments_and_shares": "Hirshfeld's and Voronoi's, in our DFT code", "by_charge": {"+4": {"nearest_atoms_Å": {"S": [2.33, 2.37, 2.37], "Se": [2.43], "Zn": [2.87]}, "largest_move_of_a_host_atom_Å": 2.74, "the_cell's_moment_μB": 1, "moment_on_the_guest_μB": 0.66, "highest_filled_orbital": {"eV": 0.64, "percent_on_the_guest": 48}, "lowest_empty_orbital": {"eV": 2.03, "percent_on_the_guest": 56}}, "+3": {"nearest_atoms_Å": {"S": [2.57, 2.58, 2.64, 2.66], "Se": [2.68, 2.68], "Zn": [2.74, 2.75, 2.76, 2.76]}, "largest_move_of_a_host_atom_Å": 0.38, "the_cell's_moment_μB": 2, "moment_on_the_guest_μB": 1.33, "highest_filled_orbital": {"eV": 0.64, "percent_on_the_guest": 51}, "lowest_empty_orbital": {"eV": 1.96, "percent_on_the_guest": 53}}, "+2": {"nearest_atoms_Å": {"S": [2.64, 2.64, 2.65, 2.65], "Zn": [2.7, 2.7, 2.71, 2.71], "Se": [2.73, 2.74]}, "largest_move_of_a_host_atom_Å": 0.33, "the_cell's_moment_μB": 3, "moment_on_the_guest_μB": 1.89, "highest_filled_orbital": {"eV": 1.21, "percent_on_the_guest": 52}, "lowest_empty_orbital": {"eV": 3.4, "percent_on_the_guest": 40}}, "+1": {"nearest_atoms_Å": {"Zn": [2.5, 2.86, 2.87, 2.88], "S": [2.56, 2.56, 2.86, 2.86], "Se": [2.66, 2.86]}, "largest_move_of_a_host_atom_Å": 0.49, "the_cell's_moment_μB": 2, "moment_on_the_guest_μB": 1.4, "highest_filled_orbital": {"eV": 1.88, "percent_on_the_guest": 30}, "lowest_empty_orbital": {"eV": 3.85, "percent_on_the_guest": 36}}, "-1": {"nearest_atoms_Å": {"S": [2.45, 2.46, 2.46], "Zn": [2.59, 2.6, 2.6, 2.71], "Se": [2.79]}, "largest_move_of_a_host_atom_Å": 1.37, "the_cell's_moment_μB": 0, "highest_filled_orbital": {"eV": 1.9, "percent_on_the_guest": 33}, "lowest_empty_orbital": {"eV": 4.03, "percent_on_the_guest": 41}}}}, "DD-RSH-CAM": {"moments_and_shares": "Hirshfeld's and Voronoi's, in our DFT code", "by_charge": {"+5": {"nearest_atoms_Å": {"S": [2.29, 2.29, 2.29], "Se": [2.38]}, "largest_move_of_a_host_atom_Å": 2.81, "the_cell's_moment_μB": 0, "highest_filled_orbital": {"eV": -0.68, "percent_on_the_guest": 0}, "lowest_empty_orbital": {"eV": 2.33, "percent_on_the_guest": 50}}, "+4": {"nearest_atoms_Å": {"S": [2.32, 2.37, 2.37], "Se": [2.4]}, "largest_move_of_a_host_atom_Å": 2.74, "the_cell's_moment_μB": 1, "moment_on_the_guest_μB": 0.69, "highest_filled_orbital": {"eV": 0.6, "percent_on_the_guest": 49}, "lowest_empty_orbital": {"eV": 2.62, "percent_on_the_guest": 55}}, "+3": {"nearest_atoms_Å": {"S": [2.57, 2.58, 2.63, 2.64], "Se": [2.68, 2.68], "Zn": [2.75, 2.76, 2.77, 2.77]}, "largest_move_of_a_host_atom_Å": 0.39, "the_cell's_moment_μB": 2, "moment_on_the_guest_μB": 1.37, "highest_filled_orbital": {"eV": 0.6, "percent_on_the_guest": 51}, "lowest_empty_orbital": {"eV": 2.55, "percent_on_the_guest": 54}}, "+2": {"nearest_atoms_Å": {"S": [2.62, 2.63, 2.63, 2.64], "Zn": [2.72, 2.72, 2.73, 2.73], "Se": [2.72, 2.73]}, "largest_move_of_a_host_atom_Å": 0.35, "the_cell's_moment_μB": 3, "moment_on_the_guest_μB": 1.94, "highest_filled_orbital": {"eV": 1.23, "percent_on_the_guest": 53}, "lowest_empty_orbital": {"eV": 4.12, "percent_on_the_guest": 39}}, "+1": {"nearest_atoms_Å": {"Zn": [2.52, 2.86, 2.87, 2.88], "S": [2.56, 2.56, 2.81, 2.81], "Se": [2.67, 2.83]}, "largest_move_of_a_host_atom_Å": 0.47, "the_cell's_moment_μB": 2, "moment_on_the_guest_μB": 1.44, "highest_filled_orbital": {"eV": 2.25, "percent_on_the_guest": 32}, "lowest_empty_orbital": {"eV": 4.55, "percent_on_the_guest": 33}}, "-1": {"nearest_atoms_Å": {"S": [2.44, 2.44, 2.45], "Zn": [2.61, 2.61, 2.62, 2.77], "Se": [2.8]}, "largest_move_of_a_host_atom_Å": 1.34, "the_cell's_moment_μB": 0, "highest_filled_orbital": {"eV": 2.19, "percent_on_the_guest": 34}, "lowest_empty_orbital": {"eV": 4.73, "percent_on_the_guest": 36}}}}}, "structure": {"host": {"relaxed_in": "r²SCAN", "relaxed_by": "our DFT code", "cell": {"a": 5.459}, "sites": [["Zn", "4e", 0.2564, 0.2564, 0.2564], ["Se", "1a", 0, 0, 0], ["S", "3c", 0, 0.5, 0.5]], "starting_structure": "an ordered model of a disordered alloy, made by putting other elements into a structure from the Materials Project or the Crystallography Open Database and relaxing it with the learned potential PET-OMat"}, "defect_in_r²SCAN": {"supercell_vectors_Å": [[-5.459, -5.459, 5.459], [-5.459, 5.459, 5.459], [-5.459, 0.0, -10.918]], "the_16_nearest_atoms_from_the_guest_by_charge_Å": {"+5": [["S", 1.3, 1.27, -1.41], ["S", -1.28, -1.33, -1.38], ["S", -1.34, 1.35, 1.32], ["Se", 1.43, -1.42, 1.31], ["Zn", -0.03, -0.02, -2.92], ["Zn", -2.6, 2.62, -0.33], ["Zn", 0.14, 2.73, 2.79], ["Zn", -2.73, -0.11, 2.82], ["Zn", 2.88, 0.12, 2.74], ["Zn", -0.02, -2.87, 2.81], ["Zn", 2.93, -2.87, -0.16], ["Zn", -2.86, -3.03, 0.09], ["Zn", -0.21, 2.97, -2.94], ["Zn", 3.09, 2.9, 0.15], ["Zn", 0.18, -3.07, -2.95], ["Zn", 3.1, -0.21, -2.92]], "+4": [["S", -1.36, 1.37, 1.32], ["S", -1.34, -1.42, -1.35], ["S", 1.4, 1.35, -1.37], ["Se", 1.45, -1.45, 1.31], ["Zn", -0.01, -0.02, -2.82], ["Zn", -2.63, 2.63, -0.25], ["Zn", 0.12, 2.71, 2.79], ["Zn", -2.71, -0.09, 2.81], ["Zn", 2.87, 0.07, 2.75], ["Zn", -0.01, -2.86, 2.81], ["Zn", -0.12, 2.91, -2.81], ["Zn", -2.79, -2.96, 0.03], ["Zn", 2.97, 2.79, 0.04], ["Zn", 2.9, -2.88, -0.13], ["Zn", -2.96, 0.15, -2.85], ["Zn", 0.09, -3.03, -2.83]], "+3": [["S", -0.04, 0.02, -2.59], ["S", 0.04, 0.04, 2.61], ["S", 0.0, -2.68, 0.0], ["S", 0.0, 2.69, 0.01], ["Se", 2.69, 0.03, 0.01], ["Se", -2.7, 0.03, 0.0], ["Zn", 1.52, 1.65, -1.55], ["Zn", -1.52, 1.64, 1.56], ["Zn", 1.55, -1.63, 1.57], ["Zn", -1.56, -1.65, -1.54], ["Zn", 1.3, -1.38, -4.06], ["Zn", -1.3, -1.37, 4.07], ["Zn", -1.38, 4.07, -1.42], ["S", 2.63, -2.62, -2.6], ["Zn", 1.32, -4.11, -1.38], ["Zn", 1.38, 4.07, 1.44]], "+2": [["S", 0.0, -2.67, 0.01], ["S", -0.04, 0.02, -2.67], ["S", 0.04, 0.03, 2.68], ["S", 0.0, 2.68, 0.0], ["Zn", -1.53, 1.57, 1.56], ["Zn", 1.52, 1.58, -1.57], ["Zn", -1.56, -1.57, -1.55], ["Zn", 1.56, -1.56, 1.57], ["Se", 2.76, 0.03, 0.01], ["Se", -2.76, 0.03, -0.01], ["Zn", 1.3, -1.36, -4.05], ["Zn", -1.3, -1.36, 4.07], ["Zn", 1.37, 4.05, 1.42], ["Zn", 1.3, -4.09, -1.37], ["Zn", -1.37, 4.06, -1.42], ["Zn", -1.3, -4.1, 1.39]], "+1": [["Zn", -1.45, -1.42, -1.41], ["S", 0.32, 0.48, -2.52], ["S", 0.39, -2.52, 0.45], ["Se", -2.63, 0.4, 0.35], ["Zn", 1.73, 1.85, -1.3], ["Zn", -1.29, 1.81, 1.8], ["Zn", 1.77, -1.3, 1.86], ["S", 0.22, 0.25, 2.88], ["Se", 2.88, 0.24, 0.24], ["S", 0.17, 2.89, 0.21], ["Zn", 1.52, -1.07, -3.79], ["Zn", 1.53, -3.83, -1.11], ["Zn", -1.09, -3.83, 1.66], ["Zn", -1.17, 1.72, -3.83], ["S", 2.85, -2.38, -2.37], ["S", -2.42, -2.36, 2.88]], "-1": [["S", -0.95, 0.9, -2.1], ["S", 2.09, 0.93, 0.94], ["S", -0.99, -2.09, 0.92], ["Zn", 0.06, -0.08, 2.58], ["Zn", 0.1, 2.58, -0.11], ["Zn", -2.59, -0.1, -0.11], ["Zn", -1.57, 1.57, 1.52], ["Se", 1.6, -1.63, -1.63], ["Zn", 0.37, -3.35, -0.41], ["Zn", 3.35, -0.42, -0.39], ["Zn", 0.37, -0.43, -3.38], ["S", -1.2, 4.01, 1.17], ["S", -1.23, 1.19, 4.0], ["Se", 1.62, -1.63, 3.7], ["S", -4.04, 1.16, 1.14], ["Se", 1.63, 3.73, -1.67]]}}}, "notes": {"on all the methods": ["Charges from +5 to −3 were calculated, in a supercell of 48 atoms whose images lie 9.5 Å apart. There, at one mean-value k-point, away from Γ, VASP relaxed 243 defect structures with PBEsol, and then, with r²SCAN, the best at each charge that the defect held. A relaxation stops, often at its first step in the second functional, once it is predicted to gain under 4 meV more in the first or 8 meV in the second (16 after its first step), and that gain is counted. One that runs out of steps may have up to 50 meV left. The size correction (after Kumagai and Oba) uses a static permittivity of 8.8. Of the structures in PBEsol, 168 began from random places, at charges of +5, +4, +3, +2, +1, 0 and −1. An earlier best structure at each such charge was also relaxed further in PBEsol, towards a tolerance of 0.2 meV. Where PBEsol left other forms near the best there, the lowest few were relaxed in r²SCAN too. Last, twelve in PBEsol began from the best structure of a nearby charge. That stage found no clearly lower state that is counted. Since the first supercell's size can decide between close structures, two more of them, at a charge of +4, were relaxed in r²SCAN in a larger one too. No clearly lower state came of that. After all that, two more structures were supplied, since other runs of ours suggested a lower state or a further stable charge. At +5 and +4 there were two that we had reached by relaxations, at this charge or others, from a starting structure with the guest in a host atom's place and that atom beside it. Each was relaxed in r²SCAN in the first supercell and, if it was sound there, in the larger one, which decides. That lowered r²SCAN's own state by 0.60 eV at +5 and 0.70 eV at +4. Each form that we had reached so was also tried in PBEsol at any nearby charge where it seemed promising, and only the best were supplied.", "But for what was supplied, only its likeliest places and some random ones were calculated, so a lower one may have been missed.", "A guest that takes a host atom's site, and leaves that atom between the others, can count as this defect too, but the search often misses such forms. The values aren't compared with those of the two as separate defects, which may cost less.", "Only the nearest neighbours are listed, so longer bonds may be left out.", "Every value leaves out spin–orbit coupling, which in r²SCAN narrows the host's gap by 0.05 eV (2%). It is strong in the 5d shell of Ta, so any level or spin that involves that shell is less sure.", "The host was relaxed with its symmetry kept. On a coarser k-mesh that both codes took, VASP's gap with the supercell's PAW files differs from our DFT code's in HSE06 by −0.020 eV (−0.7%), and in DD-RSH-CAM by −0.018 eV (−0.5%).", "DD-RSH-CAM's share of exact exchange comes from the electronic permittivity in r²SCAN, and wasn't made self-consistent. Fitted to the screening in the random-phase approximation on r²SCAN's bands, its inverse range is 1.28 Å⁻¹.", "The search can still miss a lower structure. In 91 settled defects of a random sample, twelve further random starting structures at each charge that they held lowered the least energy at some Fermi level by over 0.1 eV in 11, in r²SCAN's first supercell. The median of those falls was 0.4 eV (17% of the gap), and the largest 1.9 eV. Counting unstable charges too, 27 of 424 states fell by over 0.1 eV. This record's search had one more round than was tested there, and how often that still misses a structure wasn't measured.", "To scale any error here, 0.1 eV is 3.3% of this crystal's gap in HSE06. The tests and other runs of ours that the methods' notes cite mostly used earlier builds of the programs."], "on r²SCAN": ["Aligned by the mean electrostatic potential, HSE06's valence-band top lies 0.42 eV below r²SCAN's, and its conduction-band bottom 0.22 eV above r²SCAN's, whose gap is 2.40 eV with the supercell's settings. Unless it is said below, a deep level stays put while those edges move, so its depth changes by that edge's shift.", "With r²SCAN, VASP also relaxed the states that are stable or nearly so in a larger supercell, of 96 atoms whose images lie 13.4 Å apart, and corrected them likewise. That changed their energies by −0.29 eV at +5, −0.18 eV at +4, +0.08 eV at +3, +0.01 eV at +2, −0.02 eV at +1, +0.29 eV at 0 and +0.08 eV at −1. The results include those changes, while the structures and the relaxation that follows a capture are the first cell's. Any other charge takes the change of the nearest one that was repeated. Counting from the valence-band top, the first cell alone gave (+4/+3) at 0.34 eV; (+3/+2) at 0.71 eV; (+2/+1) at 2.10 eV; (+1/0) at 2.20 eV; (0/−1) at 2.65 eV. A still larger cell might move (+5/+4) and (+4/+3) by up to as much again, either way.", "The level (+1/−1) takes more than one electron at once, but there the charge 0 lies 0.03 eV higher, so near that a negative U isn't shown.", "At a charge of +3, with two unpaired electrons and 83% of the atoms' spin on one Ta, it has 4 S at 2.59 to 2.69 Å, 2 Se at 2.69 Å and 4 Zn at 2.74 Å. At a charge of +4, with one unpaired electron and 76% of the atoms' spin on one Ta, it has 3 S at 2.34 to 2.38 Å, 1 Se at 2.43 Å and 1 Zn at 2.82 Å, and one Zn atom has moved 2.7 Å away from it. At a charge of +1, with two unpaired electrons and 84% of the atoms' spin on one Ta, it has 4 Zn at 2.47 to 2.88 Å, 4 S at 2.58 to 2.91 Å and 2 Se at 2.68 to 2.90 Å. At a charge of +5, it has 3 S at 2.31 Å and 1 Se at 2.41 Å, and one Zn atom has moved 2.8 Å away from it.", "These energies put the crystal 8 meV per atom above its competing phases of other formulas, which is within the functional's error, so it is taken as level with them, which narrows the chemical potentials' range or fixes them. From its element at 0 K, whatever else that would form, it costs 0.25 eV less.", "At a charge of +1 the defect can capture a hole from the valence-band top, which frees 2.06 eV. The atoms then move, by 6.4 amu^½ Å in mass-weighted distance, and give 0.83 eV to phonons, so the emission peaks at 1.24 eV. Of that relaxation, 0.12 eV is the correction for the cell's size, mostly for the ions' polarisation beyond it. The motion and its forces are only those within the cell. By the forces that set off that motion, the phonons' mean energy is 20 meV, and so the Huang–Rhys factor is 41. That makes the band 0.30 eV wide at half its height in the cold, and 0.50 eV at 300 K. The two states' parabolas cross 0.46 eV up, which is the classical barrier to capture without light. Any error in HSE06's gap passes into these energies. Stiff modes rule the phonons' mean energy, so the Huang–Rhys factor is a lower bound. This isn't the light of a transition within Ta's own d or f shells, which wasn't calculated. In our tests of an earlier version of this method in GaN, emission peaks were 0.15 to 0.9 eV too low, or 4 to 26% of its gap.", "At a charge of −3 at least one starting structure didn't settle, or moved atoms too far out for this cell, and is left out. Where Ta has a partly filled d or f shell, its levels are less sure, since r²SCAN misplaces such a shell. That near the valence-band top, and at so high a charge, (+5/+4) may not lie in the gap at all, given the error of the correction for the cell's size. At a charge of +5 the correction for the cell's size is 5.4 eV. It takes the charge as a point, and hasn't been tested here at so high a charge, so what rests on that state is less sure than usual.", "With the Fermi level at the valence-band top, the formation energy is 12.24 eV at a charge of −2 and 16.05 eV at −3. By these runs those charges are never stable, and in a larger cell the defect may not keep them.", "With the Fermi level less than 0.05 eV above the valence-band top its energy is below zero, so it would form until it had pushed the Fermi level back.", "The size correction reaches 5.4 eV in the first supercell, so the energy at a charge of +5, +4 and +3 is less sure. The level (+5/+4) lies inside r²SCAN's own valence band, and would leave the gap if it moved with that edge to HSE06's. The charge +3 is stable by only 0.02 eV, which is within this method's error, so it may not be stable at all. Its structure at a charge of −1 isn't described here, and may differ by bonds that are broken or made. HSE06 often makes so wide a gap too narrow, by a few tenths of an eV or, in the widest, by over 2 eV, so levels may lie further from one edge or both than is given, and one just inside the true gap may be missed. The edges' error also passes into the formation energies of charged states, and of those with a shallow or localised carrier.", "The chemical potentials rest on energies at 0 K in r²SCAN, by our DFT code, of the elements, the host and any competing phases, each relaxed within its symmetry and searched for lower magnetic states in small cells. Those phases were picked from lists of known and predicted crystals by earlier calculations and learned potentials' estimates, so one may have been missed. Unmeasured cells that seem to be only the host with a little of the guest weren't counted.", "The potentials depend on a compound of which our lists have no measured structure. If it isn't really so stable, the defect would usually cost less.", "At a charge of +5 and +4 it has in effect taken one Zn's site in the first supercell, so the atom without a site is the host's."], "on HSE06": ["Our DFT code then relaxed the perfect cell and eleven of the defect's structures in HSE06, on the same lattice. The perfect cell's atoms hardly moved. The valence-band top and the gap of 3.03 eV are HSE06's by our DFT code for the crystal's own cell, whose atoms were relaxed likewise, but on a k-mesh and with its symmetry kept. That hardly changed the gap.", "At each structure's end our DFT code searched for a lower electronic state, with the net spin free. The atoms were held in that search, so it can miss a state that is lower only once they have moved. For the states that count it found none more than 0.03 eV lower.", "Last, this hybrid relaxed the defect straight from each supplied structure. At +5 and +4 that gave the state that counts, whose gain on relaxing is from there.", "With r²SCAN, VASP also relaxed the states that are stable or nearly so in a larger supercell, of 96 atoms whose images lie 13.4 Å apart, and corrected them likewise. That changed their energies by −0.29 eV at +5, −0.18 eV at +4, +0.08 eV at +3, +0.01 eV at +2, −0.02 eV at +1, +0.29 eV at 0 and +0.08 eV at −1. HSE06 wasn't run in that cell, and its energies at those charges are given the same changes. A still larger cell might move a level by up to as much again, either way. Any other charge takes the change of the nearest one that was repeated.", "As the Fermi level rises through the gap, the defect's charge goes from +4 to +3, then +2, then +1, then −1. (+4/+3) lies 0.36 eV above the valence-band top and 2.67 eV below the conduction-band bottom. (+3/+2) lies 0.64 eV above the valence-band top and 2.39 eV below the conduction-band bottom. (+2/+1) lies 2.20 eV above the valence-band top and 0.84 eV below the conduction-band bottom. (+1/−1) lies 2.63 eV above the valence-band top and 0.40 eV below the conduction-band bottom. It takes more than one electron at once (negative U), and there the charge 0 lies 0.11 eV higher.", "Counting from the valence-band top, the study from r²SCAN's energies, in the same gap, has (+5/+4) at 0.07 eV; (+4/+3) at 0.60 eV; (+3/+2) at 0.64 eV; (+2/+1) at 2.06 eV; (+1/−1) at 2.48 eV.", "At a charge of +3, with two unpaired electrons and 66% of the atoms' spin on one Ta, it has 4 S at 2.57 to 2.66 Å, 2 Se at 2.68 Å and 4 Zn at 2.75 Å. At a charge of +4, with one unpaired electron and 66% of the atoms' spin on one Ta, it has 3 S at 2.33 to 2.37 Å and 1 Se at 2.43 Å, and one Zn atom has moved 2.7 Å away from it. At a charge of +2, with three unpaired electrons and 63% of the atoms' spin on one Ta, it has 4 S at 2.64 Å, 4 Zn at 2.71 Å and 2 Se at 2.74 Å. At a charge of +1, with two unpaired electrons and 69% of the atoms' spin on one Ta, it has 4 Zn at 2.50 to 2.88 Å, 4 S at 2.56 to 2.86 Å and 2 Se at 2.66 to 2.86 Å. At a charge of −1, it has 3 S at 2.46 Å, 4 Zn at 2.59 to 2.71 Å and 1 Se at 2.79 Å, and one Zn atom has moved 1.4 Å towards it.", "The defect's own relaxation in HSE06 gained 0.01 eV at +5, 0.02 eV at +4, 0.03 eV at +3, 0.03 eV at +2, 0.03 eV at +1, 0.03 eV at 0, 0.03 eV at −1, 0.04 eV at −2 and 0.04 eV at −3.", "At a charge of +1 the defect can capture a hole from the valence-band top, which frees 2.20 eV. The atoms then move, by 6.3 amu^½ Å in mass-weighted distance, and give 0.85 eV to phonons, so the emission peaks at 1.35 eV. Of that relaxation, 0.11 eV is the correction for the cell's size, mostly for the ions' polarisation beyond it. The motion and its forces are only those within the cell. By the forces that set off that motion, the phonons' mean energy is 19 meV, and so the Huang–Rhys factor is 44. That makes the band 0.30 eV wide at half its height in the cold, and 0.50 eV at 300 K. The two states' parabolas cross 0.54 eV up, which is the classical barrier to capture without light. Any error in HSE06's gap passes into these energies. Stiff modes rule the phonons' mean energy, so the Huang–Rhys factor is a lower bound. This isn't the light of a transition within Ta's own d or f shells, which wasn't calculated. This hybrid's light, as it's calculated here, wasn't checked against measurement.", "At a charge of −3 at least one starting structure didn't settle, or moved atoms too far out for this cell, and is left out. Where Ta has a partly filled d or f shell, its levels are less sure, since its starting structures and spins come mostly from semilocal functionals, and a hybrid too can misplace such a shell.", "HSE06 often makes so wide a gap too narrow, by a few tenths of an eV or, in the widest, by over 2 eV, so levels may lie further from one edge or both than is given, and one just inside the true gap may be missed.", "At a charge of +4 it has in effect taken one Zn's site in the first supercell, so the atom without a site is the host's."], "on DD-RSH-CAM": ["Our DFT code then relaxed the perfect cell and eleven of the defect's structures in DD-RSH-CAM, on the same lattice. The perfect cell's atoms hardly moved. The valence-band top and the gap of 3.71 eV are DD-RSH-CAM's by our DFT code for the crystal's own cell, whose atoms were relaxed likewise, but on a k-mesh and with its symmetry kept. That widened the gap by 0.01 eV. DD-RSH-CAM's share of exact exchange falls from 100% at short range to 18% at long range, which is the inverse of the crystal's electronic permittivity, and is half way between at 0.4 Å.", "At each structure's end our DFT code searched for a lower electronic state, with the net spin free. The atoms were held in that search, so it can miss a state that is lower only once they have moved. For the states that count it found none more than 0.03 eV lower.", "Last, this hybrid relaxed the defect straight from each supplied structure. At +5 and +4 that gave the state that counts, whose gain on relaxing is from there.", "With r²SCAN, VASP also relaxed the states that are stable or nearly so in a larger supercell, of 96 atoms whose images lie 13.4 Å apart, and corrected them likewise. That changed their energies by −0.29 eV at +5, −0.18 eV at +4, +0.08 eV at +3, +0.01 eV at +2, −0.02 eV at +1, +0.29 eV at 0 and +0.08 eV at −1. DD-RSH-CAM wasn't run in that cell, and its energies at those charges are given the same changes. A still larger cell might move a level by up to as much again, either way. Any other charge takes the change of the nearest one that was repeated.", "It takes more than one electron at once (negative U), and there the charge 0 lies 0.20 eV higher.", "Counting from the valence-band top, the study from r²SCAN's energies, in HSE06's gap of 3.0 eV, has (+5/+4) at 0.07 eV; (+4/+3) at 0.60 eV; (+3/+2) at 0.64 eV; (+2/+1) at 2.06 eV; (+1/−1) at 2.48 eV. That puts (+5/+4) 2.96 eV, (+4/+3) 2.43 eV, (+3/+2) 2.40 eV, (+2/+1) 0.97 eV and (+1/−1) 0.56 eV below HSE06's conduction-band bottom.", "At a charge of +4, with one unpaired electron and 69% of the atoms' spin on one Ta, it has 3 S at 2.32 to 2.37 Å and 1 Se at 2.40 Å, and one Zn atom has moved 2.7 Å away from it. At a charge of +2, with three unpaired electrons and 65% of the atoms' spin on one Ta, it has 4 S at 2.63 Å, 4 Zn at 2.72 Å and 2 Se at 2.73 Å. At a charge of +5, it has 3 S at 2.29 Å and 1 Se at 2.38 Å, and one Zn atom has moved 2.8 Å away from it. At a charge of +1, with two unpaired electrons and 69% of the atoms' spin on one Ta, it has 4 Zn at 2.52 to 2.88 Å, 4 S at 2.56 to 2.81 Å and 2 Se at 2.67 to 2.83 Å.", "The defect's own relaxation in DD-RSH-CAM gained 0.04 eV at +5, 0.04 eV at +4, 0.07 eV at +3, 0.07 eV at +2, 0.07 eV at +1, 0.06 eV at 0, 0.07 eV at −1, 0.09 eV at −2 and 0.10 eV at −3.", "The atoms then move, by 1.8 amu^½ Å in mass-weighted distance, and give 0.27 eV to phonons, so the emission peaks at 2.50 eV. Of that relaxation, 0.10 eV is the correction for the cell's size, mostly for the ions' polarisation beyond it. The motion and its forces are only those within the cell. By the forces that set off that motion, the phonons' mean energy is 31 meV, and so the Huang–Rhys factor is 8.5. That makes the band 0.22 eV wide at half its height in the cold, and 0.29 eV at 300 K. The two states' parabolas cross 5.8 eV up, which is the classical barrier to capture without light. Any error in DD-RSH-CAM's gap passes into these energies. Stiff modes rule the phonons' mean energy, so the Huang–Rhys factor is a lower bound. This isn't the light of a transition within Ta's own d or f shells, which wasn't calculated. This hybrid's light, as it's calculated here, wasn't checked against measurement.", "At a charge of −3 at least one starting structure didn't settle, or moved atoms too far out for this cell, and is left out. Where Ta has a partly filled d or f shell, its levels are less sure, since its starting structures and spins come mostly from semilocal functionals, and a hybrid too can misplace such a shell. That near the valence-band top, and at so high a charge, (+5/+4) may not lie in the gap at all, given the error of the correction for the cell's size. At a charge of +5 the correction for the cell's size is 5.1 eV. It takes the charge as a point, and hasn't been tested here at so high a charge, so what rests on that state is less sure than usual.", "At a charge of +5 and +4 it has in effect taken one Zn's site in the first supercell, so the atom without a site is the host's."]}, "run_times": ["HSE06 single point, with a search for lower states, in our DFT code, 2 runs (48 to 49 atoms): 111 to 184 s each on 8 vCPUs (AMD EPYC, Intel Xeon).", "HSE06 relaxation, with a search for lower states, in our DFT code, 10 runs (48 to 49 atoms): 55 to 739 s each on 8 vCPUs (AMD EPYC, Intel Xeon).", "HSE06 band edges of the host in our DFT code (8 atoms): 5 s on 16 vCPUs (AMD EPYC).", "HSE06 relaxation of the host's own cell in our DFT code (8 atoms): 12 s on 8 vCPUs (AMD EPYC).", "HSE06 band edges of the host in our DFT code (8 atoms): 9 s on 8 vCPUs (AMD EPYC).", "DD-RSH-CAM single point, with a search for lower states, in our DFT code, 2 runs (48 to 49 atoms): 128 to 236 s each on 8 vCPUs (AMD EPYC, Intel Xeon).", "DD-RSH-CAM relaxation, with a search for lower states, in our DFT code, 10 runs (48 to 49 atoms): 63 to 1,859 s each on 8 vCPUs (AMD EPYC, Intel Xeon).", "DD-RSH-CAM band edges of the host in our DFT code (8 atoms): 8 s on 16 vCPUs (AMD EPYC).", "DD-RSH-CAM relaxation of the host's own cell in our DFT code (8 atoms): 11 s on 8 vCPUs (AMD EPYC).", "DD-RSH-CAM band edges of the host in our DFT code (8 atoms): 12 s on 8 vCPUs (AMD EPYC).", "HSE06 relaxation, with a search for lower states, in our DFT code, 2 runs (49 atoms): 20 to 22 s each on one H100.", "DD-RSH-CAM relaxation, with a search for lower states, in our DFT code, 2 runs (49 atoms): 21 to 30 s each on one H100.", "HSE06 single point of a reference in our DFT code (1 atoms): 13 s on 8 vCPUs (AMD EPYC).", "r²SCAN single point, with a search for lower states, in our DFT code, 7 runs (48 to 49 atoms): 29 to 197 s each on 8 vCPUs (AMD EPYC, AMD EPYC 9755, Intel Xeon).", "r²SCAN single point of a reference in our DFT code (1 atoms): 16 s on 8 vCPUs (Intel Xeon).", "G₀W₀ of the host in our DFT code (8 atoms): 8 s on 16 vCPUs (AMD EPYC).", "G₀W₀ of a doped supercell in our DFT code (49 atoms): 54 s on 16 vCPUs (Intel Xeon)."]}